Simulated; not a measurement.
{"formula": "La6CoRh2Pd", "space_group": "R3", "property": "Bader charges", "method": {"name": "r²SCAN, with Bader's analysis of the density", "program": "our DFT code", "known_error": "In our tests on over 100 crystals, our DFT code's and VASP's mean charges of an element differed by 0.01 e in the median, and by about 0.3 e at most, in perchlorates, where our DFT code's match a calculation with all the electrons."}, "notes": ["A Bader charge is not an oxidation state: in a salt it's usually smaller, and in an alloy it also counts how the atoms share the space.", "Our own script averages the atoms' charges, and gives any maximum of the density on a bond between two like atoms of a non-metal or metalloid to those atoms.", "Electrons between the atoms, as in an electride, count as an atom's unless the density has a maximum there.", "The remaining notes are on the crystal's structure and ground state.", "r²SCAN puts the magnetic metals Cr, Fe and Co too low in energy beside many of their compounds, so one that has been made can seem unstable, most of all where that element is among its competing phases."], "values": {"mean_charges_e": {"La": 1.07, "Co": -1.5, "Rh": -1.72, "Pd": -1.49}, "mean_basin_volumes_Å3": {"La": 28.8, "Co": 25.4, "Rh": 31.1, "Pd": 31.4}}, "structure": {"cell": {"a": 7.153, "c": 19.782}, "sites": [["La", "9b", -0.0012, 0.6561, 0], ["La", "9b", 0.009, 0.354, 0.1717], ["Co", "3a", 0, 0, 0.5929], ["Rh", "3a", 0, 0, 0.244], ["Rh", "3a", 0, 0, 0.7507], ["Pd", "3a", 0, 0, 0.0902]], "relaxed_in": "r²SCAN", "starting_structure": "a calculated one from the Alexandria database"}, "ground_state": {"method": "r²SCAN", "program": "our DFT code", "energy_above_hull_meV_per_atom": 83, "magnetic_order": "none"}, "run_times": {"this_property": ["Our DFT code, r²SCAN single point with Bader charges (10 atoms, 7×7×7 k-mesh): 24 s on 16 vCPUs (AMD EPYC)."]}}